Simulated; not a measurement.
{"formula": "SrIn2S4", "space_group": "Fddd", "property": "point defect", "of": {"defect": "Ni on In's site", "site": ["In", "32h", 0.0911, 0, 0.9464]}, "method": {"name": "r²SCAN+rVV10 supercell at one k-point, searched from several starting structures in PBEsol, corrected for its size, and set against HSE06's band edges", "program": "VASP 6.6.1, with our DFT code for the band edges and the permittivity, and pydefect 0.10.1 for the correction", "known_error": "Twenty-nine levels of Ti to Cu, nearly all in tetrahedral semiconductors, were 0.2 eV from measured ones on average, but both in gaps of over 3.5 eV were 0.8 too high; formation energies were 0.5 eV off for Schottky and Frenkel pairs, nearly all in halides, and a like calculation of neutral oxygen vacancies was 0.8 eV off."}, "notes": ["Charges from +3 to −3 were calculated, in a supercell of 56 atoms whose images lie 12.3 Å apart. There, at one mean-value k-point, away from Γ, VASP relaxed 38 defect structures with PBEsol, and then, with r²SCAN+rVV10, the best at each charge that the defect held. A relaxation stops, often at its first step in the second functional, once it is predicted to gain under 4 meV more in the first or 8 meV in the second, and that gain is counted. One that runs out of steps may have up to 50 meV left. The size correction (after Kumagai and Oba) uses a static permittivity of 8.1 to 10.9 by axis. Of two sites it is on the one that is lowest at a charge of −1, by 0.08 eV in PBEsol. Its other charges were started only there, and on another site its levels may differ.", "The remaining notes are on the crystal's structure and ground state.", "The gap in r²SCAN+rVV10 is typically 20 to 30% too narrow, by our tests."], "caution": "Some of these results are doubtful; see the notes after them.", "structure": {"origin_choice": 2, "cell": {"a": 13.066, "b": 20.901, "c": 21.098}, "sites": [["Sr", "8a", 0.125, 0.125, 0.125], ["Sr", "8b", 0.125, 0.125, 0.625], ["Sr", "16f", 0.125, 0.3717, 0.125], ["In", "32h", 0.0911, 0, 0.9464], ["In", "32h", 0.1242, 0.2507, 0.488], ["S", "32h", -0.0011, 0.0895, 0.9997], ["S", "32h", 0.006, 0.0016, 0.1565], ["S", "32h", 0.0014, 0.0888, 0.5], ["S", "32h", 0.0182, -0.0014, 0.6628]], "relaxed_in": "r²SCAN+rVV10", "starting_structure": "a measured one from the Crystallography Open Database"}, "values": {"host_band_gap_eV": 3.22, "stable_charges": [1, 0, -1], "further_charges_may_be_stable": true, "transition_levels": [{"charges": "+1/0", "above_valence_band_eV": 0.4, "below_conduction_band_eV": 2.82}, {"charges": "0/-1", "above_valence_band_eV": 1.38, "below_conduction_band_eV": 1.84}], "formation_energy_with_fermi_level_at_valence_band_top_eV": {"+3": 1.89, "+2": 0.99, "+1": 0.94, "0": 1.33, "-1": 2.71, "-2": 6.02, "-3": 10.03}, "formation_energy_with_fermi_level_in_mid_gap_eV": 1.1, "growth_for_these_energies": {"favours_the_defect": "most", "chemical_potentials_from_elements_at_0_K_eV": {"Ni": -0.78, "In": -1.6}, "in_equilibrium_with": ["solid SrS from the Materials Project", "solid Ni₃S₄ from the Materials Project", "solid NiS₂ from the Materials Project"]}, "unpaired_electrons": {"+1": null, "0": 3, "-1": 2}, "capture_of_a_carrier": {"charge_before": 0, "captures": "electron", "zero_phonon_line_eV": 1.84, "relaxation_energy_eV": 0.46, "mean_phonon_energy_meV": 31, "huang_rhys_factor": 15.1, "classical_barrier_to_nonradiative_capture_eV": 1.03, "emission_peak_if_radiative_eV": 1.38, "emission_width_at_300_K_eV": 0.38}}, "ground_state": {"method": "r²SCAN+rVV10", "program": "our DFT code", "energy_above_hull_meV_per_atom": 0, "magnetic_order": "none"}, "notes_on_the_results": {"notes": ["Aligned by the mean electrostatic potential, HSE06's valence-band top lies 0.39 eV below r²SCAN+rVV10's, and its conduction-band bottom 0.17 eV above r²SCAN+rVV10's, whose gap is 2.66 eV with the supercell's settings. Unless it is said below, a deep level stays put while those edges move, so its depth changes by that edge's shift.", "At a charge of −1, with two unpaired electrons and 83% of the atoms' spin on one Ni, it has 4 S at 2.29 to 2.34 Å, where In had 4 S at 2.42 to 2.51 Å. At a charge of 0, with three unpaired electrons and 64% of the atoms' spin on one Ni, it has 4 S at 2.23 Å, where In had 4 S at 2.42 to 2.51 Å. At a charge of +1, with two unpaired electrons and 65% of the atoms' spin on one Ni, it has 4 S at 2.14 to 2.19 Å, where In had 4 S at 2.42 to 2.51 Å.", "At a charge of 0 the defect can capture an electron from the conduction-band bottom, which frees 1.84 eV. The atoms then move, by 2.7 amu^½ Å in mass-weighted distance, and give 0.46 eV to phonons, so the emission peaks at 1.38 eV. Of that relaxation, 0.16 eV is the correction for the cell's size, mostly for the ions' polarisation beyond it. The motion and its forces are only those within the cell. By the forces that set off that motion, the phonons' mean energy is 31 meV, and so the Huang–Rhys factor is 15. That makes the band 0.28 eV wide at half its height in the cold, and 0.38 eV at 300 K. The two states' parabolas cross 1.0 eV up, which is the classical barrier to capture without light. Any error in HSE06's gap passes into these energies. Stiff modes rule the phonons' mean energy, so the Huang–Rhys factor is a lower bound. This isn't the light of a transition within Ni's own d or f shells, which wasn't calculated. In our tests in GaN, this method's emission peaks were 0.15 to 0.9 eV too low.", "Where Ni has a partly filled d or f shell, its levels are less sure, since r²SCAN misplaces such a shell. The spin isn't settled, since with no unpaired electrons the charge of +1 lies only about 0.01 eV higher than with two. At a charge of +3 a state with two unpaired electrons lay lowest in PBEsol, but had some of its charge in a band. So the one that was kept, with no unpaired electrons, may be an excited state, and that charge more stable than it seems.", "With the Fermi level less than 0.51 eV below the conduction-band bottom its energy is below zero, so it would form until it had pushed the Fermi level back.", "The size correction reaches 1.7 eV, so the energy at a charge of −3 is less sure. Only the nearest neighbours are listed, so longer bonds may be left out. HSE06 often makes so wide a gap too narrow, by a few tenths of an eV or, in the widest, by over 2 eV, so levels may lie further from one edge or both than is given, and one just inside the true gap may be missed. The edges' error also passes into the formation energies of charged states, and of those with a shallow or localised carrier."]}, "run_times": {"this_property": ["Our DFT code, r²SCAN single point, 2 runs (56 atoms): 15 s (2×2×2 k-mesh) and 24 s (3×3×3 k-mesh) on 16 vCPUs (AMD EPYC).", "Our DFT code, r²SCAN single point with band energies, 2 runs (56 atoms, 2×2×2 k-mesh): 33 s (bands at 11 k-points) and 68 s (bands at 36 k-points) on 16 vCPUs (AMD EPYC).", "Our DFT code, HSE06 single point with band energies (56 atoms, 4 k-points, bands at 2 k-points): 4.2 min on 32 vCPUs (AMD EPYC).", "Our DFT code, r²SCAN single point with band energies (56 atoms, 3×3×3 k-mesh, bands at 4 k-points): 26 s on 16 vCPUs (AMD EPYC).", "Our DFT code, r²SCAN DFPT Γ-point phonons, permittivity and Born charges with their ground state (56 atoms, 16 k-points, further k-points of its own for the field's response): 10 min on 16 vCPUs (AMD EPYC).", "pydefect, finite-size charge corrections, 45 runs: 2 to 5 s each on 4 vCPUs, summing to 1.9 min.", "Its runs, timed or not, include those on the perfect crystal, and any on an element, but not those behind its hull of competing phases."]}}